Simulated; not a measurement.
{"formula": "Cu2Al2Se3S", "space_group": "C2", "property": "point defect", "of": {"defect": "Mg on Al's site"}, "method": {"name": "r²SCAN supercell at one k-point, searched from several starting structures in PBEsol, corrected for its size, and set against HSE06's band edges", "program": "VASP 6.6.1, with our DFT code for the band edges and the permittivity, and pydefect 0.10.1 for the correction", "known_error": "Twenty-four acceptors' levels were 0.26 eV from measured ones on average, and mostly too deep; formation energies were 0.5 eV off for Schottky and Frenkel pairs, nearly all in halides, and a like calculation of neutral oxygen vacancies was 0.8 eV off."}, "notes": ["Charges from +1 to −1 were calculated, in a supercell of 48 atoms whose images lie 10.3 Å apart. There, at one mean-value k-point, away from Γ, VASP relaxed six defect structures with PBEsol, and then, with r²SCAN, the best at each charge that the defect held. A relaxation stops, often at its first step in the second functional, once it is predicted to gain under 4 meV more in the first or 8 meV in the second, and that gain is counted. One that runs out of steps may have up to 50 meV left. The size correction (after Kumagai and Oba) uses a static permittivity of 8.5 to 8.9 by axis.", "The remaining notes are on the crystal's structure and ground state.", "r²SCAN puts Cu's and Ag's filled d levels too high, so such a compound's gap is typically 0.6 to 1.1 eV too narrow, and can close."], "caution": "Some of these results are doubtful; see the notes after them.", "values": {"host_band_gap_eV": 2.46, "stable_charges": [0, -1], "transition_levels": [{"charges": "0/-1", "above_valence_band_eV": 0.12, "below_conduction_band_eV": 2.34, "kind": "shallow acceptor"}], "formation_energy_with_fermi_level_at_valence_band_top_eV": {"0": 1.04, "-1": 1.17}, "formation_energy_with_fermi_level_in_mid_gap_eV": -0.07, "growth_for_these_energies": {"favours_the_defect": "most", "chemical_potentials_from_elements_at_0_K_eV": {"Mg": -2.62, "Al": -2.26}, "in_equilibrium_with": ["solid CuAlS₂ from the Materials Project", "solid MgSe from the Materials Project", "solid Cu₂AlSe₃ from OQMD"]}}, "structure": {"cell": {"a": 12.183, "b": 5.52, "c": 5.516, "beta": 116.53}, "sites": [["Cu", "4c", 0.1179, 0, 0.8519], ["Al", "4c", 0.1227, 0.4793, 0.3787], ["Se", "2a", 0, 0.7332, 0], ["Se", "4c", 0.2502, 0.7341, 0.7502], ["S", "2b", 0, 0.2471, 0.5]], "relaxed_in": "r²SCAN", "starting_structure": "a calculated one from the Open Quantum Materials Database"}, "ground_state": {"method": "r²SCAN", "program": "our DFT code", "energy_above_hull_meV_per_atom": 4, "magnetic_order": "none"}, "notes_on_the_results": {"notes": ["Aligned by the mean electrostatic potential, HSE06's valence-band top lies 0.73 eV below r²SCAN's, and its conduction-band bottom 0.06 eV above r²SCAN's, whose gap is 1.68 eV with the supercell's settings. Unless it is said below, a deep level stays put while those edges move, so its depth changes by that edge's shift.", "The level (0/−1) is shallow: no deeper state of its hole was found by a search that began in PBEsol, and a hydrogen-like model with a calculated band mass of 0.65 free-electron masses binds it by roughly 0.12 eV.", "At a charge of −1, it has 1 S at 2.40 Å and 3 Se at 2.51 Å, where Al had 1 S at 2.28 Å and 3 Se at 2.40 Å.", "These energies put the crystal 4 meV per atom above its competing phases of other formulas, which is within the functional's error, so it is taken as level with them, which narrows the chemical potentials' range or fixes them.", "With the Fermi level less than 1.30 eV below the conduction-band bottom its energy is below zero, so it would form until it had pushed the Fermi level back.", "Only the nearest neighbours are listed, so longer bonds may be left out. HSE06 often makes so wide a gap too narrow, by a few tenths of an eV or, in the widest, by over 2 eV, so levels may lie further from one edge or both than is given, and one just inside the true gap may be missed. The edges' error also passes into the formation energies of charged states, and of those with a shallow or localised carrier."]}, "run_times": {"this_property": ["Our DFT code, r²SCAN single point (8 atoms, 60 k-points): 9 s on 4 vCPUs (Intel Xeon).", "Our DFT code, HSE06 single point with band energies (8 atoms, 60 k-points, bands at 2 k-points): 64 s on 16 vCPUs (AMD EPYC).", "Our DFT code, r²SCAN single point with band energies (8 atoms, 135 k-points, bands at 4 k-points): 18 s on 4 vCPUs (Intel Xeon 6975P-C).", "Our DFT code, r²SCAN DFPT Γ-point phonons, permittivity and Born charges with their ground state (8 atoms, 96 k-points, further k-points of its own for the field's response): 1.9 min on 4 vCPUs (AMD EPYC 9R45).", "pydefect, finite-size charge corrections, 5 runs: 2 s each on 4 vCPUs (AMD EPYC), summing to 10 s.", "Its runs, timed or not, include those on the perfect crystal, and any on an element, but not those behind its hull of competing phases."]}}